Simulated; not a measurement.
{"formula": "NaFeCoAs2", "space_group": "I-4m2", "property": "band gap", "method": {"name": "HSE06, without phonons or spin–orbit coupling", "program": "dft", "known_error": "In our tests HSE06 closed several narrow gaps, of up to 0.3 eV, and an optical one of 0.75 eV. A zero can also be false where the real crystal has a lower symmetry."}, "notes": ["The run keeps the crystal's symmetry, so it could miss a gap that needs orbitals or charges to order.", "The remaining notes are on the crystal's structure and ground state.", "r²SCAN puts the magnetic metals Cr, Fe and Co too low in energy beside many of their compounds, so one that has been made can seem unstable, most of all where that element is among its competing phases.", "r²SCAN can give a metal moments that are too large, or that the real one lacks, and can choose the wrong order."], "caution": "The crystal's structure or ground state is in some doubt; see the notes after the results.", "values": {"band_gap_eV": 0.0}, "structure": {"cell": {"a": 3.859, "c": 12.286}, "sites": [["Na", "2a", 0, 0, 0], ["Fe", "2c", 0, 0.5, 0.25], ["Co", "2d", 0, 0.5, 0.75], ["As", "4e", 0, 0, 0.3601]], "relaxed_in": "r²SCAN", "starting_structure": "a calculated one from the Alexandria database"}, "ground_state": {"method": "r²SCAN", "program": "dft", "energy_above_hull_meV_per_atom": 64, "band_gap_eV": 0.0, "magnetic_order": "antiferromagnetic"}, "notes_on_the_results": {"notes": ["The bands touch, cross or nearly do, so any gap is under 0.05 eV.", "The band edges aren't followed once the gap has closed, so how far the bands overlap or have crossed is unknown.", "The remaining notes are on the crystal's structure and ground state.", "In its magnetic order, a distortion strains the crystal by up to 0.5%, which is averaged out in the structure that is given.", "The ground state's bands, in r²SCAN, touch or overlap only slightly, and that functional can close a real gap."]}, "run_times": {"this_property": ["HSE06 single point with band energies (10 atoms, 90 k-points, bands at 11 k-points, spin-polarised): 68 s on 16 vCPUs (Intel Xeon).", "HSE06 single point (10 atoms, 90 k-points, spin-polarised): 68 s on 16 vCPUs (Intel Xeon).", "Together these used 36 vCPU-minutes."]}}